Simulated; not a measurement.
{"material": "amorphous Mg₀.₆Sc₀.₄O₁.₂ on GaN", "family": "amorphous insulators on GaN and silicon carbide", "design": {"channel": "GaN", "host": "Mg", "guest": "Sc", "share": 0.4, "nitrogen": 0}, "what": "one cell of amorphous Mg₀.₆Sc₀.₄O₁.₂", "formula": "Mg33Sc22O66", "method": "Quenched from the melt with the learned potential PET-MAD, which also gave the vibrations, and relaxed with its cell in r²SCAN (our DFT code). The gap with vibrations is from one snapshot, so its difference from the gap at rest is noisy. A gap is at Γ. It passes over one filled level for every 20 anions, and up to as many empty ones that are spread over fewer than ten atoms. The optical permittivity is from r²SCAN in VASP.", "check_against_measurements": {"summary": "Barriers for holes were compared with 18 photoemission values from three groups, mostly of simple oxides on GaN. A change of insulator within one group's values was 0.63 eV off, against 1.03 eV for predicting no change, but among the metal oxides alone it was hardly better than predicting no change. Barriers for electrons failed the same check (1.6 eV off, no better than no change), and oxynitrides, the interface's own dipole and the other properties are unchecked.", "properties": {"barrier for holes": {"bar": "missed, with an error in a change of 0.63 eV, where 0.5 was allowed and predicting no change gives 1.03", "least_change_taken_as_resolved": "0.65 eV"}}, "failed": {"barrier for electrons": "an error in a change of 1.63 eV, against a bar of 0.50 and 1.60 for predicting no change"}}, "known_limit": "Against 12 measured cases on GaN and SiC, ten of this method's conduction edges were within about 0.8 eV, as often high as low. MgO's was about 3 eV too low, and that of an oxide of Al and Ti 1.5 eV too high. So a change in the barrier for electrons between insulators was no better than predicting none.", "caveats": ["By our own rule, a cell is partly crystallised if its cations' strongest Bragg peak is over half a perfect crystal's. Glassy ones have 0.15 to 0.4 of it, and some lie between.", "The hybrid's gaps of these glasses can miss those of real films by about 2 eV either way. Silica's is 9.9 eV against a measured 8.9 (Afanas'ev and Stesmans, 2000), and MgO's barriers on GaN are 2.3 eV for holes and 0.1 for electrons, against a measured 1.2 and 2.8 (Supardan and colleagues, 2019)."], "quench_ps": 14.4, "partly_crystallised": false, "density_g_cm3": 3.281, "optical_permittivity_zz": 3.46, "gap_ev": {"r2scan": 3.939, "hse06": 4.918, "dielectric_dependent_pbe0": 6.004, "dielectric_dependent_pbe0_with_vibrations": 5.544}, "cations": {"Mg": {"anions_around": 4.758, "median_bond_angstrom": 2.03}, "Sc": {"anions_around": 5.773, "median_bond_angstrom": 2.104}}, "largest_force_left_ev_angstrom": 0.042, "structure_from_learned_potential": {"lattice_angstrom": [[11.306, 0.0, 0.0], [0.0, 11.306, 0.0], [0.0, 0.0, 11.306]], "sites_fractional": [["O", 0.0526, 0.9058, 0.1113], ["Mg", 0.9076, 0.9362, 0.0184], ["O", 0.6604, 0.2227, 0.7722], ["O", 0.9174, 0.356, 0.9686], ["Mg", 0.4423, 0.1504, 0.6198], ["O", 0.2633, 0.3479, 0.1458], ["Mg", 0.9802, 0.1888, 0.9378], ["Sc", 0.783, 0.3628, 0.8353], ["O", 0.9411, 0.74, 0.9541], ["Mg", 0.1542, 0.1025, 0.4899], ["Sc", 0.848, 0.0204, 0.4503], ["O", 0.6882, 0.8578, 0.8073], ["O", 0.3067, 0.0435, 0.5662], ["Sc", 0.1545, 0.4166, 0.4619], ["O", 0.1215, 0.1646, 0.0607], ["O", 0.9031, 0.223, 0.768], ["O", 0.8602, 0.1079, 0.0371], ["O", 0.9445, 0.6758, 0.2012], ["Mg", 0.6643, 0.0472, 0.7804], ["Mg", 0.0806, 0.9238, 0.2816], ["O", 0.1171, 0.537, 0.3238], ["O", 0.6662, 0.3261, 0.9869], ["O", 0.3957, 0.2772, 0.7246], ["O", 0.1424, 0.7887, 0.691], ["O", 0.4234, 0.1727, 0.2294], ["Mg", 0.6322, 0.4979, 0.6457], ["Sc", 0.7969, 0.7172, 0.8551], ["Sc", 0.033, 0.3485, 0.7065], ["Mg", 0.4838, 0.7294, 0.2741], ["Mg", 0.9731, 0.6487, 0.3711], ["Sc", 0.3478, 0.8152, 0.0645], ["Mg", 0.7616, 0.8711, 0.6453], ["O", 0.7038, 0.5748, 0.5052], ["Mg", 0.985, 0.4963, 0.2088], ["Mg", 0.1195, 0.3554, 0.0328], ["Sc", 0.5289, 0.2981, 0.144], ["O", 0.2606, 0.0389, 0.8331], ["Mg", 0.5286, 0.8519, 0.742], ["O", 0.8766, 0.4936, 0.3606], ["Sc", 0.4525, 0.4612, 0.4082], ["O", 0.6057, 0.0315, 0.9484], ["O", 0.4979, 0.0255, 0.7301], ["O", 0.2023, 0.0573, 0.3033], ["Sc", 0.9681, 0.0645, 0.7065], ["O", 0.9464, 0.0476, 0.2981], ["Sc", 0.0568, 0.1692, 0.2289], ["O", 0.2484, 0.5985, 0.5092], ["Mg", 0.6161, 0.8618, 0.9941], ["O", 0.4447, 0.8464, 0.9025], ["Mg", 0.8648, 0.5069, 0.5446], ["Mg", 0.8042, 0.0568, 0.195], ["Sc", 0.3258, 0.5237, 0.1241], ["O", 0.7912, 0.2083, 0.4511], ["O", 0.9922, 0.6313, 0.5458], ["O", 0.3902, 0.5864, 0.2922], ["Mg", 0.0406, 0.82, 0.8298], ["Mg", 0.6977, 0.154, 0.0099], ["O", 0.602, 0.8341, 0.5731], ["O", 0.4356, 0.2124, 0.9774], ["O", 0.9019, 0.8032, 0.7197], ["O", 0.1875, 0.8066, 0.9388], ["O", 0.0142, 0.9951, 0.5404], ["O", 0.0884, 0.7905, 0.3921], ["Mg", 0.3806, 0.6574, 0.5979], ["Sc", 0.6352, 0.5263, 0.9937], ["O", 0.236, 0.7372, 0.182], ["O", 0.3818, 0.8114, 0.6651], ["O", 0.7921, 0.0444, 0.6433], ["Sc", 0.0035, 0.8092, 0.5612], ["Sc", 0.1332, 0.5945, 0.6623], ["O", 0.9877, 0.3767, 0.5366], ["Mg", 0.2567, 0.9306, 0.6879], ["Mg", 0.1565, 0.9901, 0.9858], ["Mg", 0.3531, 0.4357, 0.673], ["O", 0.659, 0.7117, 0.2925], ["O", 0.7038, 0.0135, 0.3341], ["O", 0.7766, 0.4014, 0.66], ["O", 0.0872, 0.5291, 0.0578], ["Sc", 0.2219, 0.6749, 0.3529], ["O", 0.6753, 0.6988, 0.9958], ["O", 0.4881, 0.4604, 0.0888], ["Mg", 0.3651, 0.0008, 0.2517], ["Mg", 0.9628, 0.5259, 0.9311], ["O", 0.9529, 0.3161, 0.2119], ["Mg", 0.9175, 0.3214, 0.3888], ["Sc", 0.3146, 0.7223, 0.8433], ["O", 0.4144, 0.8638, 0.3682], ["O", 0.0082, 0.9958, 0.8695], ["O", 0.3025, 0.5863, 0.7424], ["Sc", 0.5256, 0.3056, 0.8517], ["O", 0.5719, 0.4688, 0.8155], ["O", 0.7921, 0.5404, 0.876], ["O", 0.8356, 0.84, 0.4827], ["O", 0.4751, 0.5136, 0.5752], ["O", 0.5836, 0.3717, 0.3258], ["O", 0.5306, 0.1066, 0.4828], ["O", 0.6856, 0.2027, 0.1809], ["O", 0.1312, 0.2934, 0.8672], ["Mg", 0.8091, 0.3413, 0.1109], ["Mg", 0.6491, 0.8823, 0.2414], ["Mg", 0.6952, 0.7368, 0.4613], ["Mg", 0.3008, 0.1813, 0.082], ["O", 0.1061, 0.1712, 0.6549], ["O", 0.1887, 0.4076, 0.6392], ["O", 0.3576, 0.6433, 0.9972], ["O", 0.0214, 0.5169, 0.7712], ["O", 0.1174, 0.2534, 0.3801], ["O", 0.7484, 0.5083, 0.1409], ["O", 0.3272, 0.3515, 0.4365], ["Mg", 0.7727, 0.2279, 0.6285], ["Mg", 0.7105, 0.5171, 0.3201], ["O", 0.3202, 0.9986, 0.0689], ["Sc", 0.4302, 0.0323, 0.9098], ["Mg", 0.7814, 0.6968, 0.1424], ["Sc", 0.462, 0.938, 0.5175], ["Mg", 0.2866, 0.2471, 0.3103], ["Sc", 0.0751, 0.7252, 0.0874], ["Sc", 0.6339, 0.1818, 0.364], ["Sc", 0.2341, 0.2012, 0.7686], ["O", 0.7652, 0.8912, 0.1157], ["O", 0.5035, 0.8492, 0.1478]]}, "structure_after_r2scan": {"lattice_angstrom": [[11.397, -0.084, 0.044], [-0.084, 11.023, 0.194], [0.044, 0.194, 11.474]], "sites_fractional": [["O", 0.0543, 0.9075, 0.1092], ["Mg", 0.9109, 0.9351, 0.0195], ["O", 0.6563, 0.2313, 0.7646], ["O", 0.916, 0.356, 0.9659], ["Mg", 0.4378, 0.1541, 0.6144], ["O", 0.2588, 0.3418, 0.1525], ["Mg", 0.9819, 0.1879, 0.9351], ["Sc", 0.7831, 0.3644, 0.8353], ["O", 0.9386, 0.7421, 0.9576], ["Mg", 0.1449, 0.1087, 0.504], ["Sc", 0.8477, 0.0233, 0.4496], ["O", 0.6824, 0.8597, 0.8047], ["O", 0.3008, 0.0469, 0.5631], ["Sc", 0.1581, 0.4133, 0.4632], ["O", 0.121, 0.1661, 0.058], ["O", 0.8978, 0.2197, 0.7709], ["O", 0.8631, 0.1082, 0.0377], ["O", 0.9473, 0.6795, 0.2031], ["Mg", 0.6589, 0.0524, 0.7761], ["Mg", 0.0861, 0.925, 0.2748], ["O", 0.1217, 0.5392, 0.327], ["O", 0.6655, 0.324, 0.983], ["O", 0.3964, 0.2786, 0.7244], ["O", 0.1368, 0.7909, 0.6901], ["O", 0.4317, 0.1653, 0.2294], ["Mg", 0.6349, 0.502, 0.645], ["Sc", 0.7955, 0.7238, 0.8588], ["Sc", 0.0265, 0.3491, 0.707], ["Mg", 0.4838, 0.7271, 0.28], ["Mg", 0.9804, 0.65, 0.3709], ["Sc", 0.3469, 0.812, 0.0626], ["Mg", 0.7543, 0.8712, 0.644], ["O", 0.705, 0.5704, 0.4989], ["Mg", 0.99, 0.4976, 0.2116], ["Mg", 0.1196, 0.3567, 0.028], ["Sc", 0.5326, 0.2879, 0.1347], ["O", 0.2609, 0.0428, 0.8306], ["Mg", 0.5242, 0.8516, 0.7433], ["O", 0.8803, 0.4934, 0.3596], ["Sc", 0.4587, 0.4556, 0.4104], ["O", 0.6022, 0.0364, 0.9437], ["O", 0.4944, 0.0285, 0.7281], ["O", 0.2119, 0.0617, 0.2833], ["Sc", 0.9577, 0.0573, 0.7104], ["O", 0.9519, 0.0486, 0.2988], ["Sc", 0.0656, 0.1739, 0.2272], ["O", 0.253, 0.5972, 0.5109], ["Mg", 0.6125, 0.8639, 0.9914], ["O", 0.4438, 0.8429, 0.904], ["Mg", 0.8657, 0.5056, 0.5377], ["Mg", 0.8127, 0.0575, 0.1966], ["Sc", 0.3305, 0.5145, 0.1345], ["O", 0.7899, 0.2099, 0.4495], ["O", 0.9934, 0.6311, 0.5459], ["O", 0.3906, 0.5799, 0.2935], ["Mg", 0.0409, 0.8193, 0.8311], ["Mg", 0.7028, 0.1484, 0.0109], ["O", 0.5942, 0.8258, 0.5741], ["O", 0.4327, 0.2165, 0.9792], ["O", 0.901, 0.8187, 0.7226], ["O", 0.1871, 0.8026, 0.9372], ["O", 0.0062, 0.0007, 0.5413], ["O", 0.0918, 0.7959, 0.3948], ["Mg", 0.3858, 0.6625, 0.5956], ["Sc", 0.6378, 0.5249, 0.9958], ["O", 0.2347, 0.7441, 0.1849], ["O", 0.3775, 0.8157, 0.668], ["O", 0.7857, 0.0478, 0.6413], ["Sc", 0.9995, 0.812, 0.562], ["Sc", 0.1355, 0.598, 0.6606], ["O", 0.989, 0.3727, 0.5358], ["Mg", 0.2533, 0.9342, 0.6915], ["Mg", 0.1567, 0.9923, 0.983], ["Mg", 0.35, 0.4364, 0.6632], ["O", 0.6566, 0.7115, 0.2925], ["O", 0.7072, 0.0094, 0.3334], ["O", 0.7836, 0.4088, 0.6627], ["O", 0.0831, 0.5304, 0.058], ["Sc", 0.2283, 0.6837, 0.3571], ["O", 0.6758, 0.7014, 0.9982], ["O", 0.4919, 0.4572, 0.0932], ["Mg", 0.3711, 0.9883, 0.2434], ["Mg", 0.9622, 0.5299, 0.9304], ["O", 0.9558, 0.3165, 0.2124], ["Mg", 0.9228, 0.3189, 0.3879], ["Sc", 0.3144, 0.7138, 0.8486], ["O", 0.4, 0.8452, 0.3792], ["O", 0.0091, 0.9966, 0.8722], ["O", 0.3038, 0.5851, 0.7396], ["Sc", 0.5248, 0.31, 0.8478], ["O", 0.5761, 0.4781, 0.815], ["O", 0.7926, 0.5449, 0.8769], ["O", 0.8321, 0.8391, 0.4885], ["O", 0.4784, 0.5148, 0.5727], ["O", 0.588, 0.368, 0.3311], ["O", 0.5265, 0.1032, 0.4803], ["O", 0.6901, 0.2005, 0.179], ["O", 0.1265, 0.2964, 0.8648], ["Mg", 0.8146, 0.3394, 0.1102], ["Mg", 0.65, 0.8837, 0.236], ["Mg", 0.6922, 0.7377, 0.4589], ["Mg", 0.299, 0.1773, 0.0879], ["O", 0.0986, 0.1666, 0.6633], ["O", 0.1873, 0.3994, 0.6405], ["O", 0.3522, 0.6358, 0.0027], ["O", 0.0246, 0.5204, 0.7728], ["O", 0.1195, 0.2489, 0.3846], ["O", 0.7508, 0.5065, 0.1404], ["O", 0.332, 0.3418, 0.442], ["Mg", 0.773, 0.2333, 0.626], ["Mg", 0.7144, 0.5132, 0.3199], ["O", 0.3198, 0.9966, 0.0616], ["Sc", 0.4262, 0.037, 0.906], ["Mg", 0.7857, 0.6972, 0.1407], ["Sc", 0.4534, 0.9339, 0.5191], ["Mg", 0.2938, 0.2305, 0.3192], ["Sc", 0.0778, 0.7248, 0.0875], ["Sc", 0.6341, 0.1806, 0.3616], ["Sc", 0.2292, 0.2102, 0.7655], ["O", 0.7645, 0.8921, 0.1132], ["O", 0.4961, 0.8565, 0.1563]]}, "run_times": ["r²SCAN and HSE06 on the channel's crystal in our DFT code (4 atoms): 11 s on 16 vCPUs (Intel Xeon).", "melt, quench and vibrations of the glass with PET-MAD, 6 runs (121 atoms): 1,260 to 1,463 s each on 4 vCPUs (Intel Xeon).", "r²SCAN relaxation of the glass in our DFT code, 6 runs (121 atoms): 121 to 938 s each on 16 vCPUs (AMD EPYC).", "levels of the glass in our DFT code, once with HSE06 and twice with dielectric-dependent PBE0, 6 runs (121 atoms): 305 to 726 s each on 16 vCPUs (AMD EPYC, Intel Xeon).", "melt and quench of the insulator on the channel with PET-MAD, 10 runs (298 atoms): 990 to 1,847 s each on 16 vCPUs (AMD EPYC, Intel Xeon).", "r²SCAN relaxation of the stack in our DFT code, 10 runs (388 atoms): 405 to 812 s each on 16 vCPUs (AMD EPYC, Intel Xeon)."]}